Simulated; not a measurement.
{"material": "amorphous Sn₅₂In₂₆Ga₂₂ oxide", "family": "amorphous oxide semiconductors", "design": {"base": "Sn", "second": "Ga", "second_percent": 22, "third": "In", "third_percent": 26, "fourth": null, "fourth_percent": 0}, "nominal_atomic_percent": {"Ga": 7.97, "In": 9.42, "O": 63.77, "Sn": 18.84}, "method": "One cell of this glass, which learned potentials quenched from the melt and DFT then relaxed. One cell's values scatter about the glass's. Springs kept the hot anions from pairing. So fast a quench leaves more disorder than a real glass has, and the composition may really crystallise or unmix. VASP then calculated the cells in r²SCAN+rVV10 at one k-point, without spin. A cell counts as relaxed if no force is over 0.15 eV/Å. A learned potential proposes how the ions follow a strain or a field, and directions in which it slides are pinned. That can leave one cell's modulus a fifth too high. The moduli are Voigt's averages, an upper bound. Neighbours are counted within 1.32 times the cation's usual distance to its three nearest anions, and their means are over the cations. The mean bond length averages each kind of bond's median. The formation energy is from the elements' crystals and molecules, whose runs had their own cutoff and k-meshes, with no correction. The electrons' responses are plain r²SCAN's. ε∞ is from our DFT code, by perturbation theory on a 3×3×3 mesh, with the cells as VASP had relaxed them. The ions' part of κ is VASP's, with Born charges from a finite field at one k-point. The spectrum is VASP's, of independent electrons on a 3×3×3 mesh, with the empty bands raised by HSE06's shift. Tauc's line is fitted where α is 30,000 to 200,000 per cm, and no gap is given where it ends well below the cells' lowest transitions. The index is at 633 nm, from our DFT code's ε∞, with that spectrum's dispersion.", "check_against_measurements": {"summary": "Against measurements on dense films and bulk glasses of oxides and oxynitrides, this method's mean error, and its root-mean-square error in a change, were: density 1% low and 5% (45 cases); Young's modulus 18% low and 21% (29 cases); index 1% high and 3% (34 cases); dielectric constant κ 3% low and 37% (76 cases); Tauc gap 13% low and 23% (31 cases, and 1 with no value). Over amorphous materials of all sorts, they were 1% high and 2% for 50 bond lengths, and 1% high and 13% for 53 coordination numbers. No formation energy or thermal conductivity was compared. Those cases had ε∞ from VASP's finite field at one k-point, so the index and κ with our DFT code's ε∞ haven't been compared with measurements.", "properties": {"density": {"bar": "met", "least_change_taken_as_resolved": "12%"}, "Young's modulus": {"bar": "missed, with an error in a change of 21% (23% among films), against a bar of 11% and 64% for predicting no change", "least_change_taken_as_resolved": "26%"}, "refractive index": {"bar": "missed, with an error in a change of 4.1% among films, against a bar of 3.5% and 19% for predicting no change", "least_change_taken_as_resolved": "7%"}, "dielectric constant κ": {"bar": "missed, with an error in a change of 37% (45% among films), against a bar of 15% and 90% for predicting no change", "least_change_taken_as_resolved": "57%"}, "mean bond length": {"bar": "missed, with an error in a change of 2.7% among films, against a bar of 2% and 22% for predicting no change", "least_change_taken_as_resolved": "4%"}, "mean coordination number": {"bar": "missed, with an error in a change of 13% (15% among films), against a bar of 10% and 69% for predicting no change", "least_change_taken_as_resolved": "17%"}}}, "atoms_in_the_cell": {"Ga": 8, "In": 10, "O": 65, "Sn": 19}, "density_g_per_cm3": 6.494, "youngs_modulus_gpa": 134.648, "mean_coordination": 5.703, "mean_bond_length_angstrom": 2.067, "formation_energy_ev_per_atom": -1.822, "static_dielectric_constant": 14.895, "refractive_index": 2.117, "bulk_modulus_gpa": 126.057, "shear_modulus_gpa": 50.927, "electronic_dielectric_constant": 4.253, "hse06_gap_between_levels_at_gamma_ev": 2.203, "failures": [], "structure_from_the_learned_potential": {"cubic_cell_side_angstrom": 10.861, "positions_angstrom": {"Ga": [[10.296, 4.724, 9.823], [5.234, 1.496, 9.019], [0.234, 8.052, 6.84], [6.976, 9.378, 3.561], [5.754, 6.563, 4.229], [4.354, 10.516, 7.004], [8.236, 10.788, 8.562], [6.94, 0.508, 5.907]], "In": [[5.502, 3.473, 6.576], [6.07, 7.632, 0.897], [9.409, 2.748, 7.445], [2.207, 1.697, 5.099], [9.961, 0.297, 4.808], [7.728, 2.32, 0.0], [10.731, 1.284, 10.391], [1.58, 7.15, 2.909], [3.61, 9.226, 9.854], [10.847, 3.251, 2.443]], "O": [[4.689, 8.62, 7.776], [6.716, 2.1, 4.864], [4.273, 3.178, 4.777], [7.284, 3.599, 7.779], [7.369, 7.561, 4.779], [1.991, 7.784, 0.757], [7.738, 9.172, 7.702], [7.176, 6.041, 1.74], [4.246, 2.896, 8.238], [8.412, 0.93, 6.922], [8.785, 5.707, 9.427], [1.04, 1.912, 1.152], [5.973, 0.051, 2.703], [0.027, 9.711, 6.254], [0.126, 1.502, 6.408], [0.947, 0.633, 3.907], [10.401, 6.504, 6.022], [3.308, 7.186, 9.482], [2.651, 0.192, 6.54], [6.755, 3.062, 2.407], [2.546, 5.236, 7.915], [0.763, 6.028, 10.12], [4.818, 5.463, 3.117], [2.049, 3.403, 6.321], [5.397, 8.285, 3.209], [6.65, 4.042, 10.608], [1.894, 7.305, 6.749], [2.863, 0.112, 1.241], [2.506, 3.816, 10.397], [10.089, 0.174, 8.794], [10.077, 10.068, 2.786], [0.206, 4.172, 8.044], [9.567, 7.697, 0.295], [10.449, 7.321, 2.903], [2.115, 5.823, 4.605], [7.677, 8.715, 1.967], [4.849, 7.043, 5.761], [4.713, 9.122, 0.719], [7.64, 6.646, 7.283], [9.452, 2.186, 3.544], [6.613, 7.121, 9.758], [6.753, 4.925, 4.985], [4.08, 3.131, 2.09], [5.211, 5.382, 7.802], [5.683, 9.883, 5.69], [10.314, 7.984, 8.535], [1.606, 1.538, 9.101], [5.536, 1.185, 6.975], [9.023, 5.162, 3.57], [3.739, 0.657, 3.821], [8.187, 9.594, 10.128], [0.224, 9.998, 0.391], [1.66, 9.417, 8.973], [4.86, 1.841, 10.825], [1.602, 3.199, 3.661], [4.649, 5.888, 0.482], [4.178, 0.01, 8.845], [9.167, 3.991, 5.783], [8.01, 10.409, 4.665], [7.032, 1.113, 9.363], [9.529, 2.937, 9.696], [2.367, 9.081, 3.118], [9.969, 4.549, 1.012], [2.159, 5.338, 1.954], [9.035, 0.992, 0.833]], "Sn": [[8.044, 3.44, 4.104], [8.528, 5.926, 5.544], [1.11, 10.493, 2.245], [5.275, 1.864, 3.424], [6.367, 8.194, 6.602], [4.174, 9.881, 2.543], [2.306, 3.3, 8.363], [8.426, 7.783, 9.174], [5.717, 4.549, 1.468], [3.746, 6.8, 7.551], [0.932, 0.067, 7.654], [0.589, 8.139, 10.223], [1.186, 5.278, 6.384], [9.078, 9.798, 1.068], [3.125, 4.429, 3.553], [6.863, 5.202, 8.899], [3.033, 2.092, 0.582], [2.658, 5.866, 0.035], [9.212, 6.265, 1.836]]}}, "structure_relaxed_by_dft": {"cubic_cell_side_angstrom": 10.854, "positions_angstrom": {"Ga": [[10.291, 4.72, 9.822], [5.238, 1.493, 9.002], [0.232, 8.049, 6.833], [6.973, 9.358, 3.573], [5.744, 6.552, 4.219], [4.346, 10.491, 7.006], [8.235, 10.783, 8.549], [6.94, 0.5, 5.893]], "In": [[5.494, 3.483, 6.564], [6.069, 7.628, 0.893], [9.401, 2.745, 7.452], [2.203, 1.702, 5.097], [9.965, 0.293, 4.803], [7.695, 2.304, 0.03], [10.716, 1.29, 10.394], [1.576, 7.157, 2.914], [3.584, 9.239, 9.883], [10.832, 3.235, 2.444]], "O": [[4.697, 8.631, 7.763], [6.698, 2.099, 4.863], [4.268, 3.178, 4.765], [7.274, 3.591, 7.769], [7.369, 7.554, 4.77], [1.992, 7.803, 0.758], [7.727, 9.165, 7.691], [7.166, 6.028, 1.748], [4.249, 2.902, 8.227], [8.41, 0.939, 6.909], [8.781, 5.709, 9.413], [1.043, 1.904, 1.16], [5.977, 0.052, 2.699], [0.019, 9.713, 6.242], [0.145, 1.513, 6.404], [0.949, 0.652, 3.886], [10.39, 6.491, 6.025], [3.318, 7.198, 9.479], [2.645, 0.18, 6.525], [6.755, 3.053, 2.392], [2.544, 5.245, 7.92], [0.769, 6.035, 10.111], [4.815, 5.443, 3.106], [2.066, 3.409, 6.319], [5.383, 8.265, 3.207], [6.661, 4.051, 10.6], [1.899, 7.309, 6.746], [2.88, 0.109, 1.222], [2.506, 3.818, 10.393], [10.089, 0.189, 8.785], [10.087, 10.027, 2.79], [0.206, 4.171, 8.048], [9.567, 7.689, 0.303], [10.435, 7.29, 2.924], [2.121, 5.824, 4.61], [7.672, 8.701, 1.969], [4.841, 7.028, 5.762], [4.718, 9.122, 0.728], [7.637, 6.637, 7.271], [9.436, 2.167, 3.545], [6.61, 7.116, 9.754], [6.738, 4.916, 4.985], [4.062, 3.123, 2.082], [5.208, 5.387, 7.802], [5.687, 9.863, 5.647], [10.296, 7.987, 8.529], [1.609, 1.545, 9.107], [5.531, 1.164, 6.976], [9.008, 5.147, 3.565], [3.738, 0.655, 3.823], [8.191, 9.585, 10.121], [0.225, 10.001, 0.379], [1.654, 9.408, 8.956], [4.883, 1.867, 10.823], [1.581, 3.216, 3.675], [4.648, 5.886, 0.472], [4.147, 0.02, 8.859], [9.157, 3.982, 5.785], [8.026, 10.397, 4.658], [7.032, 1.105, 9.366], [9.506, 2.932, 9.702], [2.369, 9.082, 3.116], [9.978, 4.549, 1.009], [2.162, 5.352, 1.951], [9.018, 0.984, 0.85]], "Sn": [[8.034, 3.427, 4.108], [8.52, 5.916, 5.536], [1.118, 10.494, 2.231], [5.269, 1.865, 3.408], [6.362, 8.185, 6.588], [4.178, 9.872, 2.55], [2.308, 3.305, 8.359], [8.414, 7.778, 9.167], [5.708, 4.542, 1.455], [3.746, 6.806, 7.552], [0.937, 0.071, 7.651], [0.583, 8.137, 10.215], [1.188, 5.276, 6.383], [9.074, 9.787, 1.074], [3.115, 4.429, 3.543], [6.862, 5.195, 8.89], [3.037, 2.087, 0.563], [2.661, 5.873, 0.031], [9.2, 6.257, 1.835]]}}, "run_times": ["r²SCAN response to a field in our DFT code, 4 runs (97 to 102 atoms): 28 to 30 s each on one H100."]}